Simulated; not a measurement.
{"formula": "Co2V3W(PO4)6", "space_group": "P1", "property": "electric field gradients and quadrupole couplings", "method": {"name": "r²SCAN+U (U = 2.3 eV on Co, 1 eV on V and 3 eV on W)", "program": "dft", "known_error": "In our tests on 74 crystals, none a known magnet or with a U, 83 quadrupole couplings lay typically 10% from the measured ones, but small ones can be far off, and in four salts with nearly degenerate d orbitals Fe's Mössbauer splittings were mostly 1.6 to 3 times too large."}, "notes": ["The gradients are for atoms at rest. Vzz is the tensor's principal value of largest size. A coupling is the size of eQVzz/h, for the isotope's tabulated quadrupole moment Q (Stone, IAEA, INDC(NDS)-0833, 2021). A site's number counts its element's sites in the structure's order.", "Spin–orbit coupling is left out, which can move the gradients at and beside W. In our tests it moved some heavy elements' by next to nothing, and Bi's in Bi₂Se₃ by over half.", "We haven't compared a gradient at W with measurement, so the known error doesn't cover it.", "The gradients are those of the magnetic state, whose order, uneven filling of the orbitals or slight distortion can give a site a gradient or an asymmetry that the structure's symmetry forbids. Where it makes a site's atoms differ, the largest is given. An NQR line leaves out the hyperfine field of that order, which would split it.", "The remaining notes are on the crystal's structure and ground state.", "The gap in r²SCAN+U may be too narrow, but a U on Mo or W can also open a gap in a crystal that is really a metal.", "The magnetic orders were compared without spin–orbit coupling, which is strong on W, and can change which is lowest.", "r²SCAN+U can choose the wrong magnetic order, or give one to a crystal that really has none.", "With a U, an order of the d orbitals can distort a crystal far more than it really does."], "caution": "Some of these results are doubtful; see the notes after them.", "values": {"sites": {"Co1": {"Vzz_1e21_V_per_m2": -7.26, "asymmetry": 0.87, "isotope": "59Co", "quadrupole_coupling_size_MHz": 73.7, "highest_NQR_line_MHz": 14.5}, "Co2": {"Vzz_1e21_V_per_m2": -7.71, "asymmetry": 0.77, "isotope": "59Co", "quadrupole_coupling_size_MHz": 78.3, "highest_NQR_line_MHz": 15.7}, "V1": {"Vzz_1e21_V_per_m2": -6.89, "asymmetry": 0.99, "isotope": "51V", "quadrupole_coupling_size_MHz": 8.66, "highest_NQR_line_MHz": 1.66}, "V2": {"Vzz_1e21_V_per_m2": -6.98, "asymmetry": 0.86, "Vzz_axis": "at 81° to its shortest bond (to O)", "isotope": "51V", "quadrupole_coupling_size_MHz": 8.78, "highest_NQR_line_MHz": 1.73}, "V3": {"Vzz_1e21_V_per_m2": -7.01, "asymmetry": 0.93, "Vzz_axis": "at 80° to its shortest bond (to O)", "isotope": "51V", "quadrupole_coupling_size_MHz": 8.82, "highest_NQR_line_MHz": 1.71}, "W": {"Vzz_1e21_V_per_m2": -35.0, "asymmetry": 0.04}, "P1": {"Vzz_1e21_V_per_m2": 3.34, "asymmetry": 0.62}, "P2": {"Vzz_1e21_V_per_m2": 3.34, "asymmetry": 0.26}, "P3": {"Vzz_1e21_V_per_m2": 3.88, "asymmetry": 0.63}, "P4": {"Vzz_1e21_V_per_m2": 3.33, "asymmetry": 0.58}, "P5": {"Vzz_1e21_V_per_m2": 3.64, "asymmetry": 0.54}, "P6": {"Vzz_1e21_V_per_m2": 3.44, "asymmetry": 0.13}, "O1": {"Vzz_1e21_V_per_m2": 9.8, "asymmetry": 0.58, "isotope": "17O", "quadrupole_coupling_size_MHz": 6.07, "highest_NQR_line_MHz": 1.72}, "O2": {"Vzz_1e21_V_per_m2": 9.4, "asymmetry": 0.6, "isotope": "17O", "quadrupole_coupling_size_MHz": 5.82, "highest_NQR_line_MHz": 1.64}, "O3": {"Vzz_1e21_V_per_m2": 9.81, "asymmetry": 0.18, "isotope": "17O", "quadrupole_coupling_size_MHz": 6.07, "highest_NQR_line_MHz": 1.81}, "O4": {"Vzz_1e21_V_per_m2": 9.69, "asymmetry": 0.18, "isotope": "17O", "quadrupole_coupling_size_MHz": 6.0, "highest_NQR_line_MHz": 1.79}, "O5": {"Vzz_1e21_V_per_m2": 9.72, "asymmetry": 0.63, "isotope": "17O", "quadrupole_coupling_size_MHz": 6.01, "highest_NQR_line_MHz": 1.69}, "O6": {"Vzz_1e21_V_per_m2": 9.97, "asymmetry": 0.65, "isotope": "17O", "quadrupole_coupling_size_MHz": 6.17, "highest_NQR_line_MHz": 1.73}, "O7": {"Vzz_1e21_V_per_m2": 9.88, "asymmetry": 0.05, "isotope": "17O", "quadrupole_coupling_size_MHz": 6.12, "highest_NQR_line_MHz": 1.83}, "O8": {"Vzz_1e21_V_per_m2": 9.36, "asymmetry": 0.11, "isotope": "17O", "quadrupole_coupling_size_MHz": 5.79, "highest_NQR_line_MHz": 1.73}, "O9": {"Vzz_1e21_V_per_m2": 9.63, "asymmetry": 0.53, "isotope": "17O", "quadrupole_coupling_size_MHz": 5.96, "highest_NQR_line_MHz": 1.7}, "O10": {"Vzz_1e21_V_per_m2": 9.51, "asymmetry": 0.62, "isotope": "17O", "quadrupole_coupling_size_MHz": 5.88, "highest_NQR_line_MHz": 1.66}, "O11": {"Vzz_1e21_V_per_m2": 9.92, "asymmetry": 0.22, "isotope": "17O", "quadrupole_coupling_size_MHz": 6.14, "highest_NQR_line_MHz": 1.82}, "O12": {"Vzz_1e21_V_per_m2": 10.1, "asymmetry": 0.15, "isotope": "17O", "quadrupole_coupling_size_MHz": 6.22, "highest_NQR_line_MHz": 1.86}, "O13": {"Vzz_1e21_V_per_m2": 9.54, "asymmetry": 0.49, "isotope": "17O", "quadrupole_coupling_size_MHz": 5.9, "highest_NQR_line_MHz": 1.7}, "O14": {"Vzz_1e21_V_per_m2": 9.6, "asymmetry": 0.62, "isotope": "17O", "quadrupole_coupling_size_MHz": 5.94, "highest_NQR_line_MHz": 1.67}, "O15": {"Vzz_1e21_V_per_m2": 10.3, "asymmetry": 0.3, "isotope": "17O", "quadrupole_coupling_size_MHz": 6.37, "highest_NQR_line_MHz": 1.88}, "O16": {"Vzz_1e21_V_per_m2": 9.86, "asymmetry": 0.12, "isotope": "17O", "quadrupole_coupling_size_MHz": 6.11, "highest_NQR_line_MHz": 1.83}, "O17": {"Vzz_1e21_V_per_m2": 9.29, "asymmetry": 0.68, "isotope": "17O", "quadrupole_coupling_size_MHz": 5.75, "highest_NQR_line_MHz": 1.6}, "O18": {"Vzz_1e21_V_per_m2": 9.74, "asymmetry": 0.56, "isotope": "17O", "quadrupole_coupling_size_MHz": 6.03, "highest_NQR_line_MHz": 1.71}, "O19": {"Vzz_1e21_V_per_m2": 10.5, "asymmetry": 0.29, "isotope": "17O", "quadrupole_coupling_size_MHz": 6.51, "highest_NQR_line_MHz": 1.92}, "O20": {"Vzz_1e21_V_per_m2": 9.65, "asymmetry": 0.08, "isotope": "17O", "quadrupole_coupling_size_MHz": 5.98, "highest_NQR_line_MHz": 1.79}, "O21": {"Vzz_1e21_V_per_m2": 9.82, "asymmetry": 0.62, "isotope": "17O", "quadrupole_coupling_size_MHz": 6.08, "highest_NQR_line_MHz": 1.71}, "O22": {"Vzz_1e21_V_per_m2": 9.24, "asymmetry": 0.67, "isotope": "17O", "quadrupole_coupling_size_MHz": 5.72, "highest_NQR_line_MHz": 1.6}, "O23": {"Vzz_1e21_V_per_m2": 9.71, "asymmetry": 0.15, "isotope": "17O", "quadrupole_coupling_size_MHz": 6.01, "highest_NQR_line_MHz": 1.79}, "O24": {"Vzz_1e21_V_per_m2": 10.7, "asymmetry": 0.3, "isotope": "17O", "quadrupole_coupling_size_MHz": 6.61, "highest_NQR_line_MHz": 1.95}}}, "structure": {"cell": {"a": 8.423, "b": 8.502, "c": 8.523, "alpha": 60.55, "beta": 61.02, "gamma": 61}, "sites": [["Co", "1a", 0, 0, 0], ["Co", "1a", 0.4985, 0.5002, 0.4971], ["V", "1a", 0.1411, 0.1407, 0.1368], ["V", "1a", 0.3537, 0.359, 0.3565], ["V", "1a", 0.6406, 0.6386, 0.6378], ["W", "1a", 0.8532, 0.8562, 0.8533], ["P", "1a", 0.0434, 0.4521, 0.7448], ["P", "1a", 0.2515, 0.9564, 0.5345], ["P", "1a", 0.4482, 0.7448, 0.0422], ["P", "1a", 0.5366, 0.2522, 0.9538], ["P", "1a", 0.7443, 0.0448, 0.4484], ["P", "1a", 0.9532, 0.5371, 0.2493], ["O", "1a", 0.0533, 0.2588, 0.9077], ["O", "1a", 0.0858, 0.9337, 0.7355], ["O", "1a", 0.1099, 0.5082, 0.3096], ["O", "1a", 0.1811, 0.996, 0.3826], ["O", "1a", 0.2402, 0.4455, 0.5907], ["O", "1a", 0.2537, 0.9053, 0.0557], ["O", "1a", 0.3061, 0.1148, 0.5076], ["O", "1a", 0.3867, 0.1781, 0.99], ["O", "1a", 0.4078, 0.7592, 0.5563], ["O", "1a", 0.4426, 0.5883, 0.2385], ["O", "1a", 0.4997, 0.6782, 0.8862], ["O", "1a", 0.5057, 0.3054, 0.1122], ["O", "1a", 0.556, 0.4094, 0.7559], ["O", "1a", 0.5872, 0.2396, 0.4417], ["O", "1a", 0.6089, 0.8188, 0.9993], ["O", "1a", 0.6787, 0.8866, 0.4966], ["O", "1a", 0.7401, 0.0879, 0.9309], ["O", "1a", 0.7541, 0.5588, 0.4031], ["O", "1a", 0.8165, 0.0006, 0.6092], ["O", "1a", 0.8878, 0.4991, 0.6745], ["O", "1a", 0.907, 0.0582, 0.2566], ["O", "1a", 0.9348, 0.74, 0.0834], ["O", "1a", 0.9954, 0.3876, 0.177], ["O", "1a", 0.9965, 0.6125, 0.8167]], "relaxed_in": "r²SCAN+U (U = 2.3 eV on Co, 1 eV on V and 3 eV on W)", "starting_structure": "a calculated one from the Materials Project"}, "ground_state": {"method": "r²SCAN+U", "program": "dft", "energy_above_hull_meV_per_atom": 28, "magnetic_order": "ferrimagnetic", "kind_of_order_is_decided_in_this_method": false}, "notes_on_the_results": {"notes": ["By Löwdin's projections, V1's d orbitals hold 3.17 electrons, and dxy + dx²−y² − (dxz + dyz)/2 − dz² is −0.53, with z along the axis of Vzz; V2's d orbitals hold 3.15 electrons, and dxy + dx²−y² − (dxz + dyz)/2 − dz² is −0.54, with z along the axis of Vzz; V3's d orbitals hold 3.17 electrons, and dxy + dx²−y² − (dxz + dyz)/2 − dz² is −0.53, with z along the axis of Vzz. These counts move charge from anions to cations, so they compare only between sites with like neighbours, and to about 0.03 electron. A positive imbalance makes Vzz more positive, but uneven p orbitals, which aren't counted, often outweigh it.", "Where the asymmetry is near 1, Vzz's sign and axis say little.", "The remaining notes are on the crystal's structure and ground state.", "The crystal's relaxation began in space group R3 with 36 atoms in the primitive cell, and didn't keep that symmetry.", "The magnetic order is undecided, since the lowest states are too close to rank with confidence.", "The electrons with a U may settle in several states, and this is the lowest that a search found in this cell.", "The ground state's band edges weren't searched for again with spin–orbit coupling, so its gap with that may be too wide."]}, "run_times": {"this_property": ["r²SCAN+U single point with electric field gradients (36 atoms, 144 k-points, spin-polarised): 6.8 min on 16 vCPUs (Intel Xeon).", "r²SCAN+U single point (36 atoms, 144 k-points, spin-polarised): 8.5 min on 16 vCPUs (Intel Xeon).", "Together these used 4.1 vCPU-hours."]}}